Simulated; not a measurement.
{"formula": "Fr2CoF5", "space_group": "Pmmm", "property": "magnetic ground state among collinear orders", "method": {"name": "r²SCAN+U (U = 2.3 eV on Co)", "program": "dft", "known_error": "On oxides and halides with a U in our tests, it told rightly whether a magnet has a net moment or is an antiferromagnet in 158 of 184, missed measured ordered moments by 0.3 μB on average, and gave an order to 10 of 11 that really have none."}, "notes": ["The moments are spins alone, and a site's is that within a sphere whose radius is about 0.4 of its atom's shortest bond.", "A label such as F2 counts that element's sites, in the structure's order.", "The values with spin–orbit coupling rest on a further run, with no atom moved and the spins started along c. All the others leave it out.", "Nearly all the compounds of Fr from which the hull is built are copies of like elements' compounds, so a missing competing phase is likelier than usual.", "In our tests on five chlorides and bromides, the gap in r²SCAN with a U was up to 1.5 eV too narrow. We have tested no fluoride, whose gap may be several eV too narrow.", "With a U, an order of the d orbitals can distort a crystal far more than it really does."], "caution": "Some of these results are doubtful; see the notes after them.", "structure": {"cell": {"a": 4.061, "b": 6.653, "c": 6.749}, "sites": [["Fr", "1a", 0, 0, 0], ["Fr", "1g", 0, 0.5, 0.5], ["Co", "1d", 0.5, 0, 0.5], ["F", "1c", 0, 0, 0.5], ["F", "4v", 0.5, 0.198, 0.2989]], "relaxed_in": "r²SCAN+U (U = 2.3 eV on Co)", "starting_structure": "a guess, made by putting other elements into another crystal's structure, with its cell estimated from like compounds, by learned potentials and a fit to DFT's volumes"}, "values": {"magnetic_order": "antiferromagnetic", "kind_of_order_is_decided_in_this_method": true, "net_moment_μB_per_formula_unit": 0.0, "site_moments_μB": {"Co": [3.12, -3.12], "F2": [0.12, -0.12]}, "with_spin_orbit": {"sizes_of_spin_moments_μB": {"Co": 3.11}}, "without_it_on_the_same_k_points": {"sizes_of_spin_moments_μB": {"Co": 3.12}}, "list_of_orders": [{"order": "the ground state's order (spins opposed in all of the Co–Co pairs at 4.08 Å, all at 6.64 Å and all at 6.74 Å)", "energy_meV_per_magnetic_atom": -55}, {"order": "spins opposed in all of the Co–Co pairs at 4.08 Å, none at 6.64 Å and all at 6.74 Å", "energy_meV_per_magnetic_atom": -55}, {"order": "spins opposed in all of the Co–Co pairs at 4.08 Å, all at 6.64 Å and none at 6.74 Å", "energy_meV_per_magnetic_atom": -55}, {"order": "spins opposed in all of the Co–Co pairs at 4.08 Å, none at 6.64 Å and none at 6.74 Å", "energy_meV_per_magnetic_atom": -55}, {"order": "parallel spins", "energy_meV_per_magnetic_atom": 0}]}, "ground_state": {"method": "r²SCAN+U", "program": "dft", "energy_above_hull_meV_per_atom": 0}, "notes_on_the_results": {"notes": ["By their coarse meshes of k-points, the list's energies can be several meV off.", "The crystal's structure is within 0.1 Å of space group P4/mmm.", "The crystal's relaxation began in space group P4/mmm with 8 atoms in the primitive cell, and didn't keep that symmetry.", "Spins are opposed in all of the Co–Co pairs at 4.06 Å. The spins form alternating (111) layers, 3.1 Å apart. The pairs that F bridges at over 140° are Co–F–Co at 4.06 Å (180°), all opposed.", "This is the lowest state found from nine collinear starts. The list's distances and energies, per Co, are from rougher runs with fewer k-points, on the structure relaxed from parallel spins. With the two compared states relaxed and with the full k-points, this state lies 56 meV per Co below parallel spins. The list leaves out further states, from 0.0 up.", "The electrons with a U may settle in several states, and this is the lowest that a search found in this cell. The orbitals with a U have less symmetry than the starting structure, and the atoms were free to follow. A run that starts from free atoms' orbitals, with high parallel spins, ends instead in a metal. Before DFT's relaxation, which may have begun from a structure that a learned potential had relaxed, that lies 72 meV per atom above the lowest state that a search of the orbitals finds."]}}